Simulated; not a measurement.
{"formula": "ZrFeP", "space_group": "Pnma", "property": "orbital make-up of the electronic states", "method": {"name": "r²SCAN, with Löwdin's projections of the states", "program": "our DFT code", "known_error": "In our tests on 61 crystals, our DFT code and VASP agreed within 0.05 eV on a centre and 1 point on a share nine times in ten, but another choice of orbitals often changes a share by 10 to 60% of itself, and typically moves a centre by 0.1 eV, or by 0.3 for an early metal's d and 0.7 for a metal's p."}, "notes": ["Our DFT code projects the states on free atoms' orbitals, made orthogonal by Löwdin's method, and our own script averages over energy, so counts and shares are approximate.", "A shell's centre is the mean energy of the middle 80% of its filled states, over all its element's atoms, and its marks are the means around their 10% and 90% points. Its count includes its share of the bonds, so a formally empty shell has one too.", "Energies are from the Fermi level, and states are counted down to −12 eV, or −17 for Zr 4d and P 3p. A shell may have gaps between its marks, so its centre is a mean and needn't be a level. Weight in a distant band can pull a mark far out, and the centre too.", "Densities of states are of both spins, and are converged to about 5%, except beside narrow peaks and in dips. Those at the Fermi level are averaged over about 0.1 eV, so beside a steep edge they take in its tail.", "The rest of the states lies in shells that aren't named, such as most elements' outer s, or in no orbital, as between the atoms. Most metals' empty p shells aren't projected on, so their neighbours' counts and shares take in part of that weight.", "The remaining notes are on the crystal's structure and ground state.", "r²SCAN puts the magnetic metals Cr, Fe and Co too low in energy beside many of their compounds, so one that has been made can seem unstable, most of all where that element is among its competing phases.", "r²SCAN can give a metal moments that are too large, or that the real one lacks, and can choose the wrong order."], "structure": {"cell": {"a": 6.413, "b": 3.598, "c": 7.571}, "sites": [["Zr", "4c", 0.0304, 0.25, 0.173], ["Fe", "4c", 0.1326, 0.25, 0.5625], ["P", "4c", 0.2699, 0.25, 0.8754]], "relaxed_in": "r²SCAN", "starting_structure": "a calculated one from the Materials Project"}, "values": {"filled_shells": {"Zr 4d": {"electrons_per_atom": 3.3, "centre_eV": -2.95, "lower_mark_eV": -7.8, "upper_mark_eV": -0.6}, "Fe 3d": {"electrons_per_atom": 6.8, "centre_eV": -2.74, "lower_mark_eV": -5.0, "upper_mark_eV": -0.9}, "P 3p": {"electrons_per_atom": 3.8, "centre_eV": -4.97, "lower_mark_eV": -6.7, "upper_mark_eV": -2.4}}, "states_at_the_fermi_level_per_eV_per_atom": 0.41, "mean_states_per_eV_per_atom_in_ranges_from_the_fermi_level": {"−1.5 to 0 eV": 0.58, "−0.3 to 0 eV": 0.54, "0 to 0.3 eV": 0.42, "0 to 1.5 eV": 0.68}, "shares_at_the_fermi_level_percent": {"Fe 3d": 50, "Zr 4d": 37, "P 3p": 6, "the rest": 7}, "states_at_the_fermi_level_per_eV_per_atom_of_its_element": {"Zr 4d": 0.45, "Fe 3d": 0.62, "P 3p": 0.076}}, "ground_state": {"method": "r²SCAN", "program": "our DFT code", "energy_above_hull_meV_per_atom": 22, "magnetic_order": "antiferromagnetic"}, "notes_on_the_results": {"notes": ["Within 1.5 eV of the Fermi level the density of states, per eV and atom and averaged over about 0.1 eV, is highest (0.95) at −1.30 eV. Within 1.5 eV of the Fermi level it is lowest (0.36) at +0.05 eV."]}, "run_times": {"this_property": ["Our DFT code, r²SCAN single point with density of states (12 atoms, 300 k-points, 1,620-point k-mesh for the density of states, spin-polarised): 49 s on 16 vCPUs (AMD EPYC)."]}}